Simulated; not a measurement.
{"formula": "HfMnSi", "space_group": "Pnma", "property": "surface energy and work function", "of": {"face": "(1 0 0)", "terminations": ["half a plane of Hf, with Hf at 0.31 Å beneath it as cut", "half a plane of Hf, with Mn at 0.79 Å beneath it as cut"]}, "method": {"name": "r²SCAN on a slab", "program": "dft", "known_error": "In our r²SCAN tests on four faces of Fe and Ni, work functions were 0.25 to 1.0 eV too low, and Fe's mean surface energy matched measurement; other magnets' are untested."}, "notes": ["The slab was started in the crystal's magnetic order, and no other was tried at the face.", "The surface stress is rough: in our test on one face of a metal, it went from 0.8 to 1.9 N/m with the mesh and the thickness.", "The moments are sizes, for each element's outermost atoms, however deep those lie. Each is within a sphere whose radius is about 0.4 of its atom's shortest bond, so a change in that bond at the face changes the value by that alone.", "The cut leaves half of one plane on each side, and a face that ends in a whole plane can have very different values.", "The cut breaks 20.6 Hf–Mn (2.98 to 3.04 Å), 15.5 Hf–Si (2.72 to 2.81 Å), 10.3 Hf–Hf (3.31 to 3.41 Å), 6.9 Mn–Mn (2.84 Å) and 6.9 Mn–Si (2.48 Å) bonds per nm², for the two new faces together.", "The slab's two sides differ, so its energy and stress are their means, and any pair of numbers is in the order of the terminations.", "The slab is bare and stoichiometric. A learned potential (PET-OMat) chose its cut and starting positions, from which r²SCAN relaxed it, with its middle held. A reconstruction may have been missed, and no other thickness was tried.", "The values leave out spin–orbit coupling.", "The remaining notes are on the crystal's structure and ground state.", "r²SCAN can give a metal moments that are too large, or that the real one lacks, and can choose the wrong order.", "r²SCAN's large moments on Mn made several metals' volumes over 5% too large in our tests."], "caution": "The crystal's structure or ground state is in some doubt; see the notes after the results.", "structure": {"cell": {"a": 6.454, "b": 3.815, "c": 7.617}, "sites": [["Hf", "4c", 0.0244, 0.25, 0.1767], ["Mn", "4c", 0.1464, 0.25, 0.5607], ["Si", "4c", 0.2705, 0.25, 0.8728]], "relaxed_in": "r²SCAN", "starting_structure": "a calculated one from the Materials Project", "slab": {"atoms": 48, "thickness_A": 12.9, "surface_cell": {"a": 3.82, "b": 15.23, "gamma": 90.0}}}, "values": {"mean_surface_energy_J_per_m2": 2.57, "work_function_eV": [3.42, 3.48], "mean_tensile_surface_stress_averaged_over_directions_N_per_m": 0.6, "outer_atoms_move_out_from_slab_middle_A": [{"Hf": -0.1}, {"Hf": -0.31}], "moment_within_spheres_of_topmost_atoms_μB": [{"Mn": 3.56}, {"Mn": 3.62}], "their_moment_within_spheres_in_the_crystal_μB": [{"Mn": 3.05}, {"Mn": 3.05}]}, "ground_state": {"method": "r²SCAN", "program": "dft", "energy_above_hull_meV_per_atom": 0, "magnetic_order": "antiferromagnetic"}, "notes_on_the_results": {"notes": ["Another cut of this face gives 2.55 J/m², as the mean of its two sides.", "The remaining notes are on the crystal's structure and ground state.", "Against the structure on which the magnetic orders were first compared, the lowest one's relaxation strains the crystal by up to 2.1% and shifts atoms by up to 0.08 Å."]}, "run_times": {"this_property": ["The learned potential PET-OMat, first guess at the structure, which DFT may not use (12 atoms): 10 s on 4 vCPUs (Intel Xeon).", "The learned potential PET-OMat, screening and relaxations of candidate slabs, 4 runs (at most 96 atoms): from 31 s (1 face) to 4.0 min (13 faces) on 16 vCPUs, summing to 6.0 min.", "r²SCAN relaxation in a fixed cell, 5 runs (spin-polarised, cell with vacuum): from 2.0 min (24 atoms, 60 k-points, 6 steps) to 38 min (48 atoms, 30 k-points, 8 steps) on 16 vCPUs (AMD EPYC), summing to 52 min.", "r²SCAN single point, 8 runs (spin-polarised): from 56 s (12 atoms, 1,215 k-points) to 5.8 min (48 atoms, 60 k-points, cell with vacuum) on 16 vCPUs (AMD EPYC), summing to 20 min.", "r²SCAN single point (12 atoms, 1,260 k-points, spin-polarised): 68 s on 16 vCPUs (AMD EPYC).", "Together these used 21 vCPU-hours.", "These runs were for 5 cuts of its faces together."]}}